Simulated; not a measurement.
{"formula": "Ba2RuOsO6", "space_group": "R-3m", "property": "Mössbauer parameters", "of": {"nucleus": "189Os"}, "method": {"name": "r²SCAN", "program": "dft", "known_error": "These runs use the DFT code's usual PAW data, as the ground state did."}, "notes": ["The parameters are for atoms at rest. Velocities are for the γ ray of 36.2 keV. The coupling is eQVzz, for the ground level's tabulated quadrupole moment Q of +860 mb (Stone, IAEA, INDC(NDS)-0833, 2021). A site's number counts its element's sites in the structure's order.", "The hyperfine field rests on the calculated magnetic order, leaves out its orbital and dipolar parts, which can be as large, and isn't given as a value. It has hardly been tested at this nucleus, and may be several times off.", "The isomer shift is against a source of ¹⁸⁹Ir, from the density at the nucleus by a straight line that is fitted to the measured shifts of 5 sites. So few sites, none of them in an alloy, make the known error itself unsure, and three of them are complex ions, which we calculated in salts of our own choice. We haven't compared this nucleus's calculated couplings with measured ones.", "Spin–orbit coupling is left out, which can move the gradients at and beside Os. In our tests it moved some heavy elements' by next to nothing, and Bi's in Bi₂Se₃ by over half.", "The gradients are those of the magnetic state, whose order, uneven filling of the orbitals or slight distortion can give a site a gradient or an asymmetry that the structure's symmetry forbids.", "The gradient at Os depends on how its open d shell is filled, which spin–orbit coupling, left out here, can change. In our tests on four salts of Fe with nearly degenerate d orbitals, the splittings were mostly 1.6 to 3 times too large.", "The remaining notes are on the crystal's structure and ground state.", "Without a U, r²SCAN can turn an insulating oxide or halide with moments into a metal.", "The magnetic orders were compared without spin–orbit coupling, which is strong on Os, and can change which is lowest.", "r²SCAN can give a metal moments that are too large, or that the real one lacks, and can choose the wrong order."], "caution": "The crystal's structure or ground state is in some doubt; see the notes after the results.", "structure": {"cell": {"a": 5.769, "c": 28.476}, "sites": [["Ba", "6c", 0, 0, 0.1255], ["Ba", "6c", 0, 0, 0.2879], ["Ru", "6c", 0, 0, 0.4114], ["Os", "3a", 0, 0, 0], ["Os", "3b", 0, 0, 0.5], ["O", "18h", 0.1568, 0.8432, 0.4575], ["O", "18h", 0.16, 0.84, 0.0393]], "relaxed_in": "r²SCAN", "starting_structure": "a calculated one from the Alexandria database"}, "values": {"sites": {"Os1": {"isomer_shift_mm_per_s": 0.16, "quadrupole_coupling_mm_per_s": -1.51, "Vzz_1e21_V_per_m2": -2.13, "asymmetry": 0, "Vzz_axis": "along c", "contact_hyperfine_field_T": null}, "Os2": {"isomer_shift_mm_per_s": 0.0, "quadrupole_coupling_mm_per_s": 0.68, "Vzz_1e21_V_per_m2": 0.95, "asymmetry": 0, "Vzz_axis": "along c", "contact_hyperfine_field_T": null}}, "mean_isomer_shift_mm_per_s": 0.08}, "ground_state": {"method": "r²SCAN", "program": "dft", "energy_above_hull_meV_per_atom": 7, "magnetic_order": "antiferromagnetic", "kind_of_order_is_decided_in_this_method": false}, "notes_on_the_results": {"notes": ["At Os1, a coarser mesh of k-points changes the quadrupole coupling by 0.08 mm/s.", "At Os1 the calculation gives a contact hyperfine field of size 76.0 T.", "At Os2 the calculation gives a contact hyperfine field of size 51.0 T.", "By Löwdin's projections in the DFT code, Os1's d orbitals hold 5.80 electrons, and dxy + dx²−y² − (dxz + dyz)/2 − dz² is −0.04, with z along the axis of Vzz; Os2's d orbitals hold 5.93 electrons, and dxy + dx²−y² − (dxz + dyz)/2 − dz² is +0.11, with z along the axis of Vzz. These counts move charge from anions to cations, so they compare only between sites with like neighbours, and to about 0.03 electron. A positive imbalance makes Vzz more positive, but uneven p orbitals, which aren't counted, often outweigh it.", "The remaining notes are on the crystal's structure and ground state.", "The Os ions lie on a symmetry axis and, by a rough count from the net moment, may have their d level partly filled. Uniform strains that split it led to no clearly lower state, but no run started from a Jahn–Teller distortion that alternates from ion to ion. So r²SCAN could have missed a gap that needs such a distortion, or an order of the orbitals or charges.", "Spin–orbit coupling takes the ground state's density of states at the Fermi level from 0.25 to 0.31 per eV per atom."]}, "run_times": {"this_property": ["r²SCAN single point with electric field gradients (40 atoms, 196 k-points, spin-polarised): 4.1 min on 16 vCPUs (Intel Xeon).", "r²SCAN single point with electric field gradients on a coarser k-mesh as a check (40 atoms, 98 k-points, spin-polarised): 8.8 min on 4 vCPUs (Intel Xeon).", "r²SCAN single point (40 atoms, 196 k-points, spin-polarised): 4.1 min on 16 vCPUs (Intel Xeon).", "Together these used 2.8 vCPU-hours."]}}